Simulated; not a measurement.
{"formula": "CaMg2As2", "space_group": "P-3m1", "property": "point defect", "of": {"defect": "interstitial As"}, "method": {"name": "r²SCAN supercell at one k-point, searched from several starting structures in PBEsol, corrected for its size, and set against HSE06's band edges", "program": "VASP 6.6.1, with our DFT code for the band edges and the permittivity, and pydefect 0.10.1 for the correction"}, "notes": ["Charges from +3 to −3 were calculated, in a supercell of 50 atoms whose images lie 10.4 Å apart. There, at one mean-value k-point, away from Γ, VASP relaxed 24 defect structures with PBEsol, and then, with r²SCAN, the best at each charge that the defect held. A relaxation stops, often at its first step in the second functional, once it is predicted to gain under 4 meV more in the first or 8 meV in the second, and that gain is counted. One that runs out of steps may have up to 50 meV left. The size correction (after Kumagai and Oba) uses a static permittivity of 13.2 to 15.6 by axis.", "The remaining notes are on the crystal's structure and ground state.", "The gap in r²SCAN is typically 20 to 30% too narrow, by our tests."], "values": {"host_band_gap_eV": 1.91, "stable_charges": [3, 2, 1, -1], "further_charges_may_be_stable": true, "transition_levels": [{"charges": "+3/+2", "above_valence_band_eV": 0.06, "below_conduction_band_eV": 1.85}, {"charges": "+2/+1", "above_valence_band_eV": 0.29, "below_conduction_band_eV": 1.61}, {"charges": "+1/-1", "above_valence_band_eV": 0.67, "below_conduction_band_eV": 1.23}], "formation_energy_with_fermi_level_at_valence_band_top_eV": {"+3": 1.96, "+2": 2.02, "+1": 2.31, "0": 3.13, "-1": 3.66, "-2": 6.05, "-3": 7.94}, "formation_energy_with_fermi_level_in_mid_gap_eV": 2.71, "growth_for_these_energies": {"favours_the_defect": "most", "chemical_potentials_from_elements_at_0_K_eV": {"As": 0.0}, "in_equilibrium_with": ["elemental As"]}, "opposite_growth": {"chemical_potentials_from_elements_at_0_K_eV": {"As": -2.52}, "in_equilibrium_with": ["elemental Mg", "solid Ca₂MgAs₂ from OQMD"], "adds_to_formation_energy_eV": 2.52}, "unpaired_electrons": {"+3": 0, "+2": 1, "+1": null, "-1": 0}, "capture_of_a_carrier": {"charge_before": 1, "captures": "electron", "zero_phonon_line_eV": 1.09, "relaxation_energy_eV": 0.38, "mean_phonon_energy_meV": 25, "huang_rhys_factor": 15.2, "classical_barrier_to_nonradiative_capture_eV": 0.33, "emission_peak_if_radiative_eV": 0.71, "emission_width_at_300_K_eV": 0.34}}, "structure": {"cell": {"a": 4.347, "c": 7.117}, "sites": [["Ca", "1a", 0, 0, 0], ["Mg", "2d", "1/3", "2/3", 0.3662], ["As", "2d", "1/3", "2/3", 0.7492]], "relaxed_in": "r²SCAN", "starting_structure": "a measured one from the Crystallography Open Database"}, "ground_state": {"method": "r²SCAN", "program": "our DFT code", "energy_above_hull_meV_per_atom": 0, "magnetic_order": "none"}, "notes_on_the_results": {"notes": ["Aligned by the mean electrostatic potential, HSE06's valence-band top lies 0.21 eV below r²SCAN's, and its conduction-band bottom 0.04 eV above r²SCAN's, whose gap is 1.66 eV with the supercell's settings. Unless it is said below, a deep level stays put while those edges move, so its depth changes by that edge's shift.", "The level (+1/−1) takes more than one electron at once (negative U), and there the charge 0 lies 0.15 eV higher.", "At a charge of −1, it has 2 As at 2.48 to 2.82 Å, 2 Mg at 2.63 to 2.79 Å and 2 Ca at 2.66 Å. At a charge of +1, it has 2 As at 2.55 Å, 5 Mg at 2.57 to 2.99 Å and 1 Ca at 2.83 Å. At a charge of +2, with one unpaired electron and 61% of the atoms' spin on two As, it has 3 As at 2.58 to 2.94 Å, 5 Mg at 2.69 to 2.99 Å and 1 Ca at 3.02 Å. At a charge of +3, it has 6 Mg at 2.87 to 2.89 Å, 6 As at 2.95 to 3.01 Å and 2 Ca at 3.62 Å.", "At a charge of +1 the defect can capture an electron from the conduction-band bottom, which frees 1.09 eV. The atoms then move, by 2.7 amu^½ Å in mass-weighted distance, and give 0.38 eV to phonons, so the emission peaks at 0.71 eV. Of that relaxation, 0.11 eV is the correction for the cell's size, mostly for the ions' polarisation beyond it. The motion and its forces are only those within the cell. By the forces that set off that motion, the phonons' mean energy is 25 meV, and so the Huang–Rhys factor is 15. That makes the band 0.23 eV wide at half its height in the cold, and 0.34 eV at 300 K. The two states' parabolas cross 0.33 eV up, which is the classical barrier to capture without light. Any error in HSE06's gap passes into these energies. This capture is at the level (+1/0), 0.82 eV above the valence-band top and 1.09 eV below the conduction-band bottom. That isn't among the levels above, since the state at a charge of 0 misses being stable by 0.15 eV where it comes nearest. In that state, with one unpaired electron and 57% of the atoms' spin on two As, it has 4 Mg at 2.47 to 2.91 Å, 2 As at 2.59 to 2.72 Å and 1 Ca at 2.77 Å. Stiff modes rule the phonons' mean energy, so the Huang–Rhys factor is a lower bound. In our tests in GaN, this method's emission peaks were 0.15 to 0.9 eV too low.", "The spin isn't settled, since with two unpaired electrons the charge of +1 lies only about 0.12 eV higher than with none. That near the valence-band top, and at so high a charge, (+3/+2) and (+2/+1) may not lie in the gap at all, given the error of the correction for the cell's size. The search stops at a charge of +3, though the defect has more electrons to lose. So a level may be missing, and the formation energy too high where the Fermi level is low.", "The size correction reaches 1.7 eV, so the energy at a charge of +3 is less sure. The level (+3/+2) lies inside r²SCAN's own valence band, and would leave the gap if it moved with that edge to HSE06's. The charge +2 is stable by only 0.12 eV, which is within this method's error, so it may not be stable at all. Each charge's spin was chosen at a k-point that splits degenerate levels, and in PBEsol unless another came close there, so a higher one may be the true one. Only its likeliest places were calculated, so a lower one may have been missed. Only the nearest neighbours are listed, so longer bonds may be left out."], "on_the_method": {"known_error": "This sort of defect wasn't checked systematically, but donors' levels deeper than 0.1 eV were 0.4 eV from measured ones on average, and anion vacancies' 0.6 eV; formation energies were 0.5 eV off for Schottky and Frenkel pairs, nearly all in halides, and a like calculation of neutral oxygen vacancies was 0.8 eV off."}}, "run_times": {"this_property": ["Our DFT code, r²SCAN single point (5 atoms, 108 k-points): 4 s on 4 vCPUs (AMD EPYC).", "Our DFT code, HSE06 single point with band energies (5 atoms, 108 k-points, bands at 2 k-points): 23 s on 16 vCPUs (AMD EPYC).", "Our DFT code, r²SCAN single point with band energies (5 atoms, 196 k-points, bands at 4 k-points): 5 s on 4 vCPUs (AMD EPYC).", "Our DFT code, r²SCAN DFPT Γ-point phonons, permittivity and Born charges with their ground state (5 atoms, 144 k-points, 405-point k-mesh for the density and further k-points of its own for the field's response): 19 s on 16 vCPUs (AMD EPYC).", "pydefect, finite-size charge corrections, 30 runs: 2 to 3 s each on 4 vCPUs (AMD EPYC), summing to 70 s.", "Its runs, timed or not, include those on the perfect crystal, and any on an element, but not those behind its hull of competing phases."]}}